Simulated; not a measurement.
{"formula": "Ni9SbAs2", "space_group": "P4/mmm", "property": "relaxed structure and formation energy", "method": {"name": "r²SCAN", "program": "dft", "known_error": "On magnetic metals in our tests, it missed measured formation enthalpies by 0.08 eV per atom and volumes by 2% on average. Its competing phases and elements may have used any of our builds. Put on one zero, their energies agreed within 0.13 meV per atom in nine of ten, but about one magnetic run in fifty ended in another state."}, "notes": ["A learned potential took the relaxation's first steps, and DFT finished it. No distortion of lower symmetry was looked for, except any that an order of spins or orbitals brings, so the crystal may be unstable against one.", "The values with spin–orbit coupling rest on a further run, with no atom moved and the spins started along c. All the others leave it out.", "The hull is built from a list of measured and predicted phases of these elements, in the same method. Most of those were relaxed by a learned potential and then loosely by DFT, which in a few left the potential's cell as it was.", "In our tests the cohesive energies of 22 transition metals missed by 0.4 eV per atom on average, and a compound carries its elements' errors in proportion.", "The states at the Fermi level are averaged over about 0.1 eV.", "A label such as Ni1 counts that element's sites, in the structure's order.", "Our list of phases has no other structure of this formula, so none was compared."], "caution": "Some of these results are doubtful; see the notes after them.", "structure": {"cell": {"a": 3.617, "c": 10.762}, "sites": [["Ni", "1a", 0, 0, 0], ["Ni", "2e", 0, 0.5, 0.5], ["Ni", "2g", 0, 0, 0.3387], ["Ni", "4i", 0, 0.5, 0.1766], ["Sb", "1c", 0.5, 0.5, 0], ["As", "2h", 0.5, 0.5, 0.337]], "relaxed_in": "r²SCAN", "before_relaxation": {"source": "a calculated one from the Alexandria database", "space_group": "P4/mmm", "cell": {"a": 3.649, "c": 10.872}, "sites": [["Ni", "1a", 0, 0, 0], ["Ni", "2e", 0, 0.5, 0.5], ["Ni", "2g", 0, 0, 0.3386], ["Ni", "4i", 0, 0.5, 0.1763], ["Sb", "1c", 0.5, 0.5, 0], ["As", "2h", 0.5, 0.5, 0.3372]]}}, "values": {"formation_energy_eV_per_atom": -0.097, "energy_above_hull_meV_per_atom": 72, "cohesive_energy_eV_per_atom": 4.28, "band_gap_eV": 0.0, "states_at_fermi_level_per_eV_per_atom": 0.82, "unenhanced_sommerfeld_coefficient_mJ_per_K2_per_mol_of_atoms": 1.93, "density_g_per_cm3": 9.43, "volume_Å3_per_atom": 11.73, "magnetic_order": "ferromagnetic", "kind_of_order_is_decided_in_this_method": false, "net_moment_μB_per_formula_unit": 3.31, "formation_energy_with_spin_orbit_eV_per_atom": -0.096, "band_gap_with_spin_orbit_eV": 0.0, "states_at_fermi_level_with_spin_orbit_per_eV_per_atom": 0.84, "dimensions_of_bonding": 3, "is_polar": false, "nearest_neighbours_Å": {"Ni–As": 2.5, "Ni–Ni": 2.51, "Ni–Sb": 2.56}, "neighbours": {"Ni1": "4 Sb at 2.56 Å and 8 Ni at 2.62 Å [cuboctahedron]", "Ni2": "8 Ni (4 at 2.51 and 4 at 2.56 Å) and 4 As at 2.52 Å", "Ni3": "8 Ni at 2.51 Å and 4 As at 2.56 Å", "Ni4": "2 As at 2.50 Å, 8 Ni (2 at 2.51, 4 at 2.56 and 2 at 2.62 Å) and 2 Sb at 2.62 Å", "Sb": "12 Ni (4 at 2.56 and 8 at 2.62 Å) [cuboctahedron]", "As": "12 Ni (4 at 2.50, 4 at 2.52 and 4 at 2.56 Å) [AsNi₁₂ cuboctahedron]"}, "shortest_distances_of_other_pairs_Å": {"Sb–Sb": 3.62}, "lowest_mixture_of_other_formulas": [{"formula": "Ni12As5", "space_group": "I4/m", "share_of_atoms": 0.567, "formation_energy_eV_per_atom": -0.224, "structure_is_by_analogy": true}, {"formula": "Ni", "share_of_atoms": 0.267}, {"formula": "NiSb", "space_group": "P6_3/mmc", "share_of_atoms": 0.167, "formation_energy_eV_per_atom": -0.255, "structure_is_from": "the Materials Project"}], "energy_above_that_mixture_meV_per_atom": 72}, "notes_on_the_results": {"notes": ["Through their 4 As, Ni2 and Ni3 each share edges with 12 Ni, and corners with 20 Ni (Ni–As–Ni 119 to 180°). Through its 2 As, Ni4 shares edges with 3 Ni, and corners with 16 Ni (Ni–As–Ni 62 to 180°). That count leaves out Sb.", "The formation energy is relative to ferromagnetic fcc Ni, rhombohedral Sb and black As (not its usual form).", "The magnetic order is undecided, since the lowest states are too close to rank with confidence. DFT often gives a metal weak moments that the real one lacks, so this one's may not be real."]}, "run_times": {"relaxation_and_ground_state": ["The learned potential PET-OMat, first guess at the structure, which DFT may not use (12 atoms): 10 s on 4 vCPUs (AMD EPYC).", "r²SCAN single point, 13 runs (12 atoms): from 13 s (256 k-points, light settings) to 1.9 min (256 k-points, spin-polarised, light settings) on 4 vCPUs, summing to 7.5 min.", "r²SCAN single point (12 atoms, 588 k-points, spin-polarised): 16 s on 16 vCPUs (AMD EPYC).", "r²SCAN relaxation, 2 runs (12 atoms, 5 steps): 13 s (256 k-points, spin-polarised) and 13 s (588 k-points) on 16 vCPUs (AMD EPYC).", "r²SCAN single point with band energies (12 atoms, 588 k-points, bands at 170 k-points, spin-polarised): 31 s on 16 vCPUs (Intel Xeon).", "r²SCAN single point with density of states (12 atoms, 128 k-points, 1,024-point k-mesh for the density of states, spin-polarised): 16 s on 16 vCPUs (AMD EPYC).", "r²SCAN+SOC single point with density of states (12 atoms, 128 k-points, 1,024-point k-mesh for the density of states): 43 s on 16 vCPUs (AMD EPYC).", "Together these used 66 vCPU-minutes."]}}